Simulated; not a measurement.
{"formula": "Sr2CaV2O8", "space_group": "R-3m", "property": "dielectric response", "method": {"name": "r²SCAN perturbation theory, at 0 K", "program": "dft"}, "notes": ["The indices and the reflectance, at normal incidence, hold well below the gap and above the vibrations, and the polarisability is by Clausius and Mossotti's relation. A single permittivity is a mean over directions, and the single index and the reflectance follow from the mean electronic permittivity. The principal indices are listed lowest first, and the birefringence is their spread.", "Tensors have x along a and y in the plane of a and b, and a Born tensor is that of the atom at its site's listed position, with a row for each direction of the field. An element's sites are numbered in the structure's order.", "The listed frequencies are harmonic, at Γ and transverse, with each degenerate set given once, and a negative one is imaginary. Stability away from Γ wasn't calculated.", "The remaining notes are on the crystal's structure and ground state.", "In our tests on thirteen oxides of pentavalent V, the gap in r²SCAN was from 13% narrower than the measured one to 30% wider, and more often wider."], "caution": "Some of these results are doubtful; see the notes after them.", "structure": {"cell": {"a": 5.592, "c": 19.776}, "sites": [["Sr", "6c", 0, 0, 0.1997], ["Ca", "3a", 0, 0, 0], ["V", "6c", 0, 0, 0.4033], ["O", "6c", 0, 0, 0.3187], ["O", "18h", 0.1657, 0.8343, 0.0982]], "relaxed_in": "r²SCAN", "starting_structure": "a calculated one from the Open Quantum Materials Database"}, "values": {"static_permittivity": null, "electronic_permittivity": 3.62, "ionic_permittivity": null, "refractive_index": 1.9, "principal_refractive_indices": [1.899, 1.899, 1.912], "birefringence": 0.012, "reflectance_below_the_gap": 0.097, "electronic_polarisability_Å3_per_formula_unit": 19.9, "static_permittivity_tensor": null, "electronic_permittivity_tensor": [[3.61, 0, 0], [0, 3.61, 0], [0, 0, 3.65]], "born_charges_e": [{"site": "Sr", "mean": 2.88, "tensor": [[2.57, 0, 0], [0, 2.57, 0], [0, 0, 3.49]]}, {"site": "Ca", "mean": 2.59, "tensor": [[2.83, 0, 0], [0, 2.83, 0], [0, 0, 2.1]]}, {"site": "V", "mean": 3.42, "tensor": [[3.41, 0, 0], [0, 3.41, 0], [0, 0, 3.45]]}, {"site": "O1", "mean": -1.75, "tensor": [[-0.93, 0, 0], [0, -0.93, 0], [0, 0, -3.38]]}, {"site": "O2", "mean": -1.95, "tensor": [[-2.61, 0.79, 0.55], [0.79, -1.7, -0.32], [0.56, -0.33, -1.54]]}], "infrared_active_frequencies_cm-1": [-54, 92, 173, 175, 234, 354, 369, 379, 803, 852, 941], "permittivity_that_each_adds": null, "other_optical_frequencies_cm-1": [-27, 81, 114, 128, 138, 141, 238, 321, 397, 430, 797, 874, 917], "highest_polar_longitudinal_frequency_cm-1": 1016}, "ground_state": {"method": "r²SCAN", "program": "dft", "energy_above_hull_meV_per_atom": 18, "magnetic_order": "none"}, "notes_on_the_results": {"notes": ["The static permittivity is too unsure to count as a result. A vibration at Γ is imaginary, at 54i cm⁻¹, so in r²SCAN the crystal would distort, unless zero-point motion or heat holds it. The ions' response holds only at a minimum. Moving the atoms along the vibration at 54i cm⁻¹ would lower the space group to Cm or C2, or further, depending on how its components are combined. From the electrons and the real vibrations alone, the static permittivity would be 19.0 in the plane of a and b and 9.44 along c, with a mean of 15.8. That leaves out a polar vibration that came out imaginary or at zero, so a real crystal's value may be far higher for a field along that vibration's dipole.", "The lowest optical vibration's kinetic energy is 53% O and 46% Ca, and the highest one's 85% O and 15% V.", "By site, the lowest vibration's kinetic energy is 46% Ca, 43% O1 and 10% O2.", "The structure's symmetry forbids piezoelectricity."], "on_the_method": {"known_error": "In our tests against measurements, in r²SCAN, electronic permittivities under 5, in transition metals' compounds, were typically 10% off (4 crystals)."}}, "run_times": {"this_property": ["r²SCAN DFPT Γ-point phonons, permittivity and Born charges with their ground state (13 atoms, 4×4×4 k-mesh, further k-points of its own for the field's response): 17 s on 16 vCPUs (AMD EPYC)."]}}